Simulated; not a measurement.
{"formula": "Ba7AuBi2O2", "space_group": "I4/mmm", "property": "altermagnetism and spin splitting", "method": {"name": "r²SCAN+rVV10", "program": "dft", "known_error": "Its classing of a given order agreed with a second analysis for all 137 antiferromagnets in our tests, so it is as sure as the calculated order and structure."}, "notes": ["These values belong to the calculated collinear order, which may well not be the real one, and another order would have others.", "In the calculated order, spins are opposed in half of the Au–Au pairs at 5.32 Å and in all at 7.52 Å. The real crystal's pattern can be another.", "The values leave out spin–orbit coupling.", "The remaining notes are on the crystal's structure and ground state.", "r²SCAN+rVV10 can give a metal moments that are too large, or that the real one lacks, and can choose the wrong order."], "caution": "The crystal's structure or ground state is in some doubt; see the notes after the results.", "values": {"is_altermagnet": false, "largest_spin_moment_within_a_sphere_μB": 0.35}, "structure": {"cell": {"a": 5.321, "c": 28.943}, "sites": [["Ba", "2a", 0, 0, 0], ["Ba", "4e", 0, 0, 0.1984], ["Ba", "8g", 0, 0.5, 0.0918], ["Au", "2b", 0, 0, 0.5], ["Bi", "4e", 0, 0, 0.3214], ["O", "4e", 0, 0, 0.0944]], "relaxed_in": "r²SCAN+rVV10", "starting_structure": "a calculated one from the Alexandria database"}, "ground_state": {"method": "r²SCAN+rVV10", "program": "dft", "energy_above_hull_meV_per_atom": 48, "magnetic_order": "antiferromagnetic"}, "notes_on_the_results": {"notes": ["It isn't an altermagnet, since a translation takes one spin's atoms to the other's, which makes the two spins' bands the same at every k-point. None of the orders that were searched is one.", "The remaining notes are on the crystal's structure and ground state.", "The ground state's bands, in r²SCAN+rVV10, touch or overlap only slightly, and that functional can close a real gap.", "The ground state leaves out spin–orbit coupling, which would change its few states at the Fermi level."]}}